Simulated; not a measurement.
{"formula": "Ti4Ga2CN", "space_group": "P-3m1", "property": "orbital make-up of the electronic states", "method": {"name": "r²SCAN, with Löwdin's projections of the states", "program": "our DFT code", "known_error": "In our tests on 61 crystals, our DFT code and VASP agreed within 0.05 eV on a centre and 1 point on a share nine times in ten, but another choice of orbitals often changes a share by 10 to 60% of itself, and typically moves a centre by 0.1 eV, or by 0.3 for an early metal's d and 0.7 for a metal's p."}, "notes": ["Our DFT code projects the states on free atoms' orbitals, made orthogonal by Löwdin's method, and our own script averages over energy, so counts and shares are approximate.", "A shell's centre is the mean energy of the middle 80% of its filled states, over all its element's atoms, and its marks are the means around their 10% and 90% points. Its count includes its share of the bonds, so a formally empty shell has one too.", "What a shell has below the lowest energy that is counted, as in the 2s bands of N, O and F, is left out, so its count can be short.", "Energies are from the Fermi level, and states are counted down to −12 eV, or −17 for Ga 4s. A shell may have gaps between its marks, so its centre is a mean and needn't be a level. Weight in a distant band can pull a mark far out, and the centre too.", "Densities of states are of both spins, and are converged to about 5%, except beside narrow peaks and in dips. Those at the Fermi level are averaged over about 0.1 eV, so beside a steep edge they take in its tail.", "The rest of the states lies in shells that aren't named, such as most elements' outer s, or in no orbital, as between the atoms. Most metals' empty p shells aren't projected on, so their neighbours' counts and shares take in part of that weight."], "values": {"filled_shells": {"Ti 3d": {"electrons_per_atom": 2.8, "centre_eV": -2.48, "lower_mark_eV": -6.2, "upper_mark_eV": -0.5}, "Ga 4s": {"electrons_per_atom": 1.2, "centre_eV": -6.13, "lower_mark_eV": -8.9, "upper_mark_eV": -2.8}, "Ga 4p": {"electrons_per_atom": 2.3, "centre_eV": -2.75, "lower_mark_eV": -7.2, "upper_mark_eV": -1.0}, "C 2p": {"electrons_per_atom": 3.3, "centre_eV": -3.49, "lower_mark_eV": -4.8, "upper_mark_eV": -2.3}, "N 2p": {"electrons_per_atom": 4.1, "centre_eV": -5.66, "lower_mark_eV": -6.8, "upper_mark_eV": -4.8}}, "states_at_the_fermi_level_per_eV_per_atom": 0.44, "mean_states_per_eV_per_atom_in_ranges_from_the_fermi_level": {"−1.5 to 0 eV": 0.5, "−0.3 to 0 eV": 0.35, "0 to 0.3 eV": 0.4, "0 to 1.5 eV": 0.55}, "shares_at_the_fermi_level_percent": {"Ti 3d": 87, "Ga 4p": 7, "Ga 4s": 1, "C 2p": 1, "the rest": 4}, "states_at_the_fermi_level_per_eV_per_atom_of_its_element": {"Ti 3d": 0.77, "Ga 4s": 0.014, "Ga 4p": 0.12, "C 2p": 0.025, "N 2p": 0.018}}, "structure": {"cell": {"a": 3.043, "c": 13.229}, "sites": [["Ti", "2d", "1/3", "2/3", 0.0868], ["Ti", "2d", "1/3", "2/3", 0.4151], ["Ga", "2d", "1/3", "2/3", 0.7482], ["C", "1a", 0, 0, 0], ["N", "1b", 0, 0, 0.5]], "relaxed_in": "r²SCAN", "starting_structure": "a calculated one, made by putting other elements into a structure from the Materials Project or the Crystallography Open Database and relaxing it with the learned potential PET-OMat"}, "ground_state": {"method": "r²SCAN", "program": "our DFT code", "energy_above_hull_meV_per_atom": 1, "magnetic_order": "none"}, "notes_on_the_results": {"notes": ["Within 1.5 eV of the Fermi level the density of states, per eV and atom and averaged over about 0.1 eV, is highest (0.91) at −1.45 eV. It stays above half of that from −2.18 to −0.98 eV, which reaches beyond those 1.5 eV. Within 1.5 eV of the Fermi level it is lowest (0.33) at −0.30 eV."]}, "run_times": {"this_property": ["Our DFT code, r²SCAN single point with density of states (8 atoms, 507 k-points, 3,125-point k-mesh for the density of states): 13 s on 16 vCPUs (AMD EPYC)."]}}